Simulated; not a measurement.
{"formula": "SrCa5Bi6", "space_group": "P2/m", "property": "Bader charges", "method": {"name": "r²SCAN+rVV10, with Bader's analysis of the density", "program": "our DFT code", "known_error": "In our tests on over 100 crystals, our DFT code's and VASP's mean charges of an element differed by 0.01 e in the median, and by about 0.3 e at most, in perchlorates, where our DFT code's match a calculation with all the electrons."}, "notes": ["Sites are numbered by element in the order of the structure's list, and are given only where an element's atoms differ by 0.05 e or more.", "A Bader charge is not an oxidation state: in a salt it's usually smaller, and in an alloy it also counts how the atoms share the space.", "Our own script averages the atoms' charges, and gives any maximum of the density on a bond between two like atoms of a non-metal or metalloid to those atoms.", "Electrons between the atoms, as in an electride, count as an atom's unless the density has a maximum there.", "The values leave out spin–orbit coupling."], "structure": {"cell": {"a": 5.592, "b": 8.029, "c": 8.429, "beta": 99.49}, "sites": [["Sr", "1a", 0, 0, 0], ["Ca", "1b", 0, 0.5, 0], ["Ca", "2m", 0.3565, 0, 0.673], ["Ca", "2n", 0.3558, 0.5, 0.6746], ["Bi", "2j", 0.5, 0.2569, 0], ["Bi", "4o", 0.1455, 0.2517, 0.3549]], "relaxed_in": "r²SCAN+rVV10", "starting_structure": "a calculated one from the Alexandria database"}, "values": {"mean_charges_e": {"Sr": 1.34, "Ca": 1.37, "Bi": -1.37}, "charges_of_unlike_sites_e": {"Bi1": -1.6, "Bi2": -1.25}, "mean_basin_volumes_Å3": {"Sr": 20.9, "Ca": 15.8, "Bi": 45.6}}, "ground_state": {"method": "r²SCAN+rVV10", "program": "our DFT code", "energy_above_hull_meV_per_atom": 81, "magnetic_order": "none"}, "run_times": {"this_property": ["Our DFT code, r²SCAN+rVV10 single point with Bader charges (12 atoms, 270 k-points): 15 s on 16 vCPUs (AMD EPYC)."]}}